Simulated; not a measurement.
{"formula": "AgC2N2H4S", "space_group": "P-1", "property": "relaxed structure and formation energy", "method": {"name": "r²SCAN+rVV10", "program": "dft", "known_error": "On molecular and organic crystals with hydrogen in our tests, none with a Hubbard U, it put 14 formation energies 0.1 eV per atom below their measured enthalpies, and made volumes 5% too small, on average. Its competing phases and elements may have used any of our builds. Put on one zero, their energies agreed within 0.13 meV per atom in nine of ten, but about one magnetic run in fifty ended in another state."}, "notes": ["The hull is built from a list of measured and predicted phases of these elements, in the same method. Most of those were relaxed by a learned potential and then loosely by DFT, which in a few left the potential's cell as it was.", "In our tests the cohesive energies of 22 transition metals missed by 0.4 eV per atom on average, and a compound carries its elements' errors in proportion.", "The formation energy leaves out zero-point energy, which matters with so much hydrogen, and in our tests those of compounds rich in N–H bonds lay 0.06 to 0.19 eV per atom below their measured enthalpies.", "An organic compound can lie far above the hull and still keep, since its bonds change only over high barriers.", "A label such as C1 counts that element's sites, in the structure's order.", "The formation energy is relative to fcc Ag, graphite, N₂ molecules, H₂ molecules and orthorhombic S₈.", "Our list of phases has no other structure of this formula, so none was compared.", "r²SCAN+rVV10 puts Cu's and Ag's filled d levels too high, so such a compound's gap is typically 0.6 to 1.1 eV too narrow, and can close."], "caution": "Some of these results are doubtful; see the notes after them.", "structure": {"cell": {"a": 5.885, "b": 6.172, "c": 7.075, "alpha": 65.88, "beta": 78.5, "gamma": 83.37}, "sites": [["Ag", "2i", 0.0638, 0.2231, 0.1071], ["C", "2i", 0.3815, 0.0128, 0.5626], ["C", "2i", 0.3901, 0.7207, 0.1207], ["N", "2i", 0.2638, 0.7861, 0.6732], ["N", "2i", 0.4197, 0.2763, 0.9702], ["H", "2i", 0.2324, 0.7261, 0.5663], ["H", "2i", 0.2702, 0.1403, 0.4569], ["H", "2i", 0.3692, 0.6609, 0.7639], ["H", "2i", 0.4001, 0.0816, 0.6785], ["S", "2i", 0.1247, 0.7085, 0.2472]], "relaxed_in": "r²SCAN+rVV10", "before_relaxation": {"source": "a measured one from the Crystallography Open Database", "space_group": "P-1", "cell": {"a": 6.025, "b": 6.232, "c": 7.292, "alpha": 65.91, "beta": 77.87, "gamma": 84.49}, "sites": [["Ag", "2i", 0.0604, 0.1881, 0.1033], ["C", "2i", 0.3861, 0.017, 0.5627], ["C", "2i", 0.3996, 0.7102, 0.122], ["N", "2i", 0.2479, 0.8035, 0.665], ["N", "2i", 0.4114, 0.281, 0.9594], ["H", "2i", 0.2092, 0.7763, 0.5609], ["H", "2i", 0.3018, 0.1399, 0.4741], ["H", "2i", 0.3335, 0.6733, 0.7269], ["H", "2i", 0.4147, 0.067, 0.6638], ["S", "2i", 0.1317, 0.6921, 0.2399]]}}, "values": {"formation_energy_eV_per_atom": -0.059, "energy_above_hull_meV_per_atom": 173, "cohesive_energy_eV_per_atom": 4.12, "band_gap_eV": 3.37, "gap_is_direct": false, "least_direct_gap_eV": 3.45, "density_g_per_cm3": 2.83, "volume_Å3_per_atom": 11.48, "magnetic_order": "none", "dimensions_of_bonding": 3, "is_polar": false, "nearest_neighbours_Å": {"N–H": 1.02, "C–H": 1.09, "C–N": 1.17, "C–S": 1.63, "Ag–N": 2.13}, "neighbours": {"Ag": "2 N at 2.13 and 2.21 Å (159° apart), 2 S at 2.80 and 2.92 Å and 1 Ag at 3.19 Å [AgN₂S₂, with angles of 92 to 159°]", "C1": "2 H at 1.09 and 1.10 Å (108° apart), 1 N at 1.47 Å and 1 C at 1.52 Å (N–C–C 112°)", "C2": "1 N at 1.17 Å and 1 S at 1.63 Å (N–C–S 178°)", "N1": "2 H at 1.02 Å (107° apart), 1 C at 1.47 Å and 1 Ag at 2.21 Å (C–N–Ag 118°)", "N2": "1 C at 1.17 Å and 1 Ag at 2.13 Å (C–N–Ag 168°)", "H1": "1 N at 1.02 Å, facing 1 S at 2.51 Å (N–H···S 163°)", "H2 and H4": "1 C at 1.09 to 1.10 Å", "H3": "1 N at 1.02 Å, facing 1 N at 2.24 Å (N–H···N 146°)", "S": "1 C at 1.63 Å and 2 Ag at 2.80 and 2.92 Å"}, "shortest_distances_of_other_pairs_Å": {"Ag–C": 3.18}, "lowest_mixture_of_other_formulas": [{"formula": "C3H6N6", "space_group": "P2_1/c", "share_of_atoms": 0.333, "formation_energy_eV_per_atom": -0.23}, {"formula": "(NH4)2S", "space_group": "Fm-3m", "share_of_atoms": 0.321, "formation_energy_eV_per_atom": -0.377, "structure_is_from": "OQMD"}, {"formula": "Ag2S", "space_group": "P2_1/c", "share_of_atoms": 0.15, "formation_energy_eV_per_atom": -0.107, "structure_is_from": "the Materials Project"}, {"formula": "C", "share_of_atoms": 0.133}, {"formula": "(NH4)2S5", "space_group": "P2_1/c", "share_of_atoms": 0.062, "formation_energy_eV_per_atom": -0.3, "structure_is_from": "the Materials Project"}], "energy_above_that_mixture_meV_per_atom": 173}, "measured": ["Measured at an unlisted temperature: a = 6.025 Å, b = 6.232 Å, c = 7.292 Å, α = 65.91°, β = 77.87° and γ = 84.49° (Ren et al., Journal of the Chemical Society Dalton Transactions, 2001; COD 7010278). The relaxed volume is 6.0% smaller. In the measured cell, the relaxed fractional coordinates put every atom but H within 0.24 Å of its measured place, and every H within 0.36 Å. A measured place of H is often rough, above all where it was found with X-rays, which hardly see H and put it too near the atom that it is bonded to.", "Measured: volume 12.22 Å³/atom (293 K, diffraction)."], "notes_on_the_results": {"notes": ["DFT reaches this structure both by itself and after a learned potential has taken the relaxation's first steps. No distortion of lower symmetry was looked for, except any that an order of spins or orbitals brings, so the crystal may be unstable against one.", "Its volume ends 6% smaller than in the measured structure from which it began.", "Through its 2 N and 2 S, Ag shares an edge with 1 Ag. That count leaves out C.", "The crystal's strongest bonds, judged by their lengths, formed layers before its relaxation, and now form a three-dimensional network. A bond that joins them, Ag–Ag, has shortened from 3.61 to 3.19 Å.", "No moments survive from a start with parallel spins.", "The band gap is indirect, from a point near k = (−0.45, 0.46, 0.07) to a point near k = (0.15, 0.28, 0.03). The least direct gap lies at the zone-boundary point k = (0, 0.5, 0). Here k is in the reciprocal axes of the conventional cell."]}, "run_times": {"relaxation_and_ground_state": ["r²SCAN+rVV10 single point, 3 runs (20 atoms): from 8 s (45 k-points, spin-polarised) to 10 s (180 k-points) on 16 vCPUs (AMD EPYC), summing to 27 s.", "r²SCAN+rVV10 relaxation, 3 runs (20 atoms): from 12 s (36 k-points, 8 steps) to 22 s (45 k-points, 14 steps) on 16 vCPUs (AMD EPYC), summing to 50 s.", "r²SCAN+rVV10 single point with band energies, 3 runs (20 atoms, 48 k-points): from 9 s (bands at 60 k-points) to 12 s (bands at 186 k-points) on 16 vCPUs (AMD EPYC), summing to 30 s.", "Together these used 29 vCPU-minutes."]}}